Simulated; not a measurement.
{"material": "amorphous Si₀.₆Al₀.₄O₁.₈ on Si", "family": "amorphous insulators on silicon, germanium and other cubic channels", "design": {"channel": "Si", "host": "Si", "guest": "Al", "share": 0.4, "nitrogen": 0}, "what": "one cell of amorphous Si₀.₆Al₀.₄O₁.₈", "formula": "Al16O72Si24", "method": "Quenched from the melt with the learned potential PET-MAD, which also gave the vibrations, and relaxed with its cell in r²SCAN (our DFT code). The gap with vibrations is from one snapshot, so its difference from the gap at rest is noisy. A gap is at Γ. It passes over one filled level for every 20 anions, and up to as many empty ones that are spread over fewer than ten atoms. The optical permittivity is from r²SCAN in VASP.", "check_against_measurements": {"summary": "This method failed its check, against internal photoemission from one group on 12 channels and photoemission from seven groups on silicon. Between channels, a change in the insulator's conduction edge over the channel's valence edge was 0.68 eV off (root mean square), where 0.5 was allowed and predicting no change gives 0.70. A change of insulator was 0.69 eV off for electrons, against 0.64, and 0.87 for holes, against 0.92. Without silica, both were about twice as far off as predicting no change. Against internal photoemission, the conduction edges of insulators other than silica lay 0.5 eV too low on silicon, on average, and 0.5 eV too high on germanium. Barriers for holes were 0.7 eV too high on average, and Al₂O₃'s and HfO₂'s on silicon 0.9 to 2.3 eV too high. Nine of the alloy channels weren't compared, SiGe among them. The channel's gap, which the barrier for electrons subtracts, is unchecked, as are the density, the permittivity and the bonds.", "properties": {}}, "caveats": ["By our own rule, a cell is partly crystallised if its cations' strongest Bragg peak is over half a perfect crystal's. Glassy ones have 0.15 to 0.4 of it, and some lie between.", "The hybrid's gaps of these glasses can miss those of real films by about 2 eV either way. Silica's is 9.9 eV against a measured 8.9 (Afanas'ev and Stesmans, 2000)."], "quench_ps": 13.8, "partly_crystallised": false, "density_g_cm3": 2.361, "optical_permittivity_zz": 2.245, "gap_ev": {"r2scan": 5.086, "hse06": 6.182, "dielectric_dependent_pbe0": 8.949, "dielectric_dependent_pbe0_with_vibrations": 8.727}, "cations": {"Al": {"anions_around": 4.0, "median_bond_angstrom": 1.781}, "Si": {"anions_around": 4.0, "median_bond_angstrom": 1.618}}, "largest_force_left_ev_angstrom": 0.038, "structure_from_learned_potential": {"lattice_angstrom": [[11.677, 0.0, 0.0], [0.0, 11.677, 0.0], [0.0, 0.0, 11.677]], "sites_fractional": [["O", 0.9845, 0.7327, 0.498], ["O", 0.4902, 0.7254, 0.4491], ["O", 0.5037, 0.0993, 0.9692], ["Si", 0.8727, 0.1741, 0.8307], ["O", 0.1962, 0.4585, 0.9445], ["Si", 0.1414, 0.9317, 0.0147], ["Si", 0.7284, 0.3355, 0.9893], ["O", 0.6218, 0.8774, 0.5435], ["Si", 0.4691, 0.2357, 0.3051], ["O", 0.9634, 0.4442, 0.8654], ["O", 0.1529, 0.7686, 0.6431], ["O", 0.6068, 0.2892, 0.0386], ["O", 0.9519, 0.3244, 0.2934], ["O", 0.6663, 0.9491, 0.9697], ["O", 0.8268, 0.5281, 0.473], ["Si", 0.608, 0.8031, 0.4299], ["Al", 0.2456, 0.1964, 0.0645], ["Si", 0.7633, 0.9306, 0.872], ["O", 0.1218, 0.2935, 0.0456], ["Si", 0.5116, 0.4946, 0.2391], ["O", 0.5705, 0.7324, 0.1444], ["Al", 0.6042, 0.2182, 0.5651], ["Al", 0.7388, 0.5824, 0.3719], ["Si", 0.5302, 0.6461, 0.0418], ["O", 0.957, 0.7195, 0.2316], ["O", 0.0033, 0.537, 0.6414], ["O", 0.9304, 0.1296, 0.1346], ["O", 0.0017, 0.3418, 0.5241], ["Al", 0.025, 0.1679, 0.0355], ["O", 0.8421, 0.9021, 0.1467], ["O", 0.5489, 0.3361, 0.6262], ["O", 0.0362, 0.5307, 0.1243], ["Al", 0.9439, 0.5631, 0.7838], ["O", 0.15, 0.2677, 0.3763], ["O", 0.7515, 0.2257, 0.5005], ["O", 0.6253, 0.5203, 0.3065], ["Si", 0.5319, 0.9658, 0.9861], ["O", 0.4671, 0.3669, 0.268], ["Al", 0.2974, 0.5702, 0.5695], ["O", 0.8045, 0.6104, 0.7969], ["O", 0.8047, 0.0067, 0.5683], ["Al", 0.9708, 0.8163, 0.8423], ["O", 0.273, 0.7597, 0.8355], ["O", 0.4906, 0.9369, 0.116], ["O", 0.4344, 0.5279, 0.5901], ["Si", 0.9789, 0.584, 0.2354], ["Si", 0.9593, 0.8532, 0.1978], ["Al", 0.0921, 0.4147, 0.6166], ["Al", 0.194, 0.5134, 0.3645], ["O", 0.0522, 0.6763, 0.8283], ["O", 0.5814, 0.8837, 0.3176], ["O", 0.7327, 0.3248, 0.2936], ["Si", 0.0274, 0.8215, 0.5932], ["O", 0.0526, 0.9452, 0.5433], ["Si", 0.4997, 0.4509, 0.6859], ["Si", 0.6827, 0.973, 0.6231], ["O", 0.6139, 0.6498, 0.9319], ["O", 0.1557, 0.365, 0.7484], ["O", 0.6016, 0.0867, 0.6268], ["O", 0.412, 0.5762, 0.2874], ["O", 0.2694, 0.8806, 0.0213], ["O", 0.2219, 0.4583, 0.2302], ["O", 0.1854, 0.0474, 0.3801], ["O", 0.8875, 0.1981, 0.6978], ["Si", 0.4954, 0.2087, 0.0534], ["Al", 0.0488, 0.0095, 0.4153], ["O", 0.5209, 0.5199, 0.1015], ["O", 0.4024, 0.6899, 0.0023], ["O", 0.4978, 0.1668, 0.189], ["O", 0.1514, 0.0765, 0.0197], ["O", 0.9962, 0.2129, 0.8932], ["Si", 0.5074, 0.839, 0.2098], ["O", 0.5745, 0.2108, 0.4002], ["Al", 0.8652, 0.1395, 0.5647], ["O", 0.7745, 0.2465, 0.8952], ["Si", 0.2366, 0.1646, 0.3367], ["O", 0.3842, 0.794, 0.2651], ["O", 0.0737, 0.8802, 0.124], ["Si", 0.0163, 0.274, 0.4072], ["O", 0.8499, 0.0423, 0.8637], ["O", 0.965, 0.9495, 0.3051], ["O", 0.8235, 0.3501, 0.0934], ["O", 0.6038, 0.5241, 0.7419], ["Si", 0.6858, 0.5628, 0.8468], ["O", 0.3637, 0.1968, 0.3849], ["O", 0.4066, 0.421, 0.7856], ["Al", 0.2681, 0.455, 0.8114], ["O", 0.755, 0.0982, 0.3036], ["Si", 0.175, 0.7013, 0.7602], ["O", 0.8492, 0.5207, 0.246], ["O", 0.2509, 0.1654, 0.203], ["O", 0.4565, 0.8851, 0.9008], ["O", 0.0444, 0.5557, 0.3598], ["O", 0.3706, 0.2609, 0.022], ["Si", 0.3514, 0.8032, 0.9401], ["Al", 0.954, 0.5894, 0.5036], ["Si", 0.8411, 0.3778, 0.2271], ["Al", 0.0752, 0.3558, 0.8855], ["O", 0.2771, 0.6444, 0.4307], ["Al", 0.1586, 0.4485, 0.0966], ["O", 0.709, 0.4561, 0.9317], ["O", 0.9676, 0.1441, 0.4437], ["O", 0.0774, 0.9022, 0.899], ["O", 0.6956, 0.9212, 0.7512], ["O", 0.2384, 0.5801, 0.7173], ["Si", 0.7133, 0.2098, 0.3655], ["Al", 0.8545, 0.0344, 0.2159], ["O", 0.7143, 0.7243, 0.3986], ["O", 0.1989, 0.4667, 0.5152], ["Si", 0.3921, 0.6911, 0.3589], ["O", 0.8416, 0.8255, 0.9097], ["O", 0.9433, 0.8304, 0.6998]]}, "structure_after_r2scan": {"lattice_angstrom": [[11.758, -0.173, 0.121], [-0.173, 11.857, -0.114], [0.121, -0.114, 11.393]], "sites_fractional": [["O", 0.996, 0.7391, 0.4822], ["O", 0.4828, 0.737, 0.4642], ["O", 0.5108, 0.0984, 0.9701], ["Si", 0.8741, 0.1805, 0.836], ["O", 0.1795, 0.4348, 0.9385], ["Si", 0.1393, 0.9329, 0.006], ["Si", 0.7257, 0.3414, 0.9834], ["O", 0.6236, 0.8821, 0.5535], ["Si", 0.4736, 0.2422, 0.3108], ["O", 0.95, 0.4457, 0.8406], ["O", 0.1515, 0.7692, 0.6429], ["O", 0.6029, 0.2961, 0.0325], ["O", 0.9524, 0.3209, 0.2822], ["O", 0.6681, 0.9509, 0.9836], ["O", 0.8257, 0.5449, 0.4684], ["Si", 0.6034, 0.8085, 0.4375], ["Al", 0.2484, 0.183, 0.0765], ["Si", 0.7677, 0.9391, 0.884], ["O", 0.1317, 0.2783, 0.0849], ["Si", 0.5131, 0.4977, 0.2386], ["O", 0.5668, 0.738, 0.145], ["Al", 0.6058, 0.2182, 0.5727], ["Al", 0.7368, 0.5906, 0.367], ["Si", 0.5224, 0.6513, 0.0417], ["O", 0.9612, 0.7133, 0.2235], ["O", 0.0041, 0.5428, 0.6263], ["O", 0.932, 0.1197, 0.1401], ["O", 0.0019, 0.3391, 0.5089], ["Al", 0.0293, 0.1697, 0.0449], ["O", 0.8387, 0.8922, 0.1621], ["O", 0.5437, 0.3327, 0.6302], ["O", 0.0415, 0.5198, 0.1171], ["Al", 0.9375, 0.5692, 0.7702], ["O", 0.1491, 0.2543, 0.3496], ["O", 0.7536, 0.2272, 0.5058], ["O", 0.6364, 0.5211, 0.2871], ["Si", 0.5335, 0.9676, 0.9909], ["O", 0.4722, 0.3709, 0.2729], ["Al", 0.2997, 0.5638, 0.5679], ["O", 0.8008, 0.6157, 0.7932], ["O", 0.807, 0.0127, 0.5698], ["Al", 0.9693, 0.812, 0.8409], ["O", 0.2756, 0.7582, 0.8317], ["O", 0.4853, 0.9388, 0.1222], ["O", 0.4334, 0.5201, 0.588], ["Si", 0.9823, 0.5797, 0.2268], ["Si", 0.9596, 0.848, 0.2], ["Al", 0.0858, 0.4193, 0.6012], ["Al", 0.1959, 0.521, 0.3596], ["O", 0.0502, 0.6738, 0.8291], ["O", 0.5771, 0.8874, 0.3247], ["O", 0.7347, 0.3215, 0.2954], ["Si", 0.0292, 0.819, 0.5917], ["O", 0.047, 0.9475, 0.558], ["Si", 0.495, 0.4476, 0.6873], ["Si", 0.6863, 0.9797, 0.6306], ["O", 0.6099, 0.6516, 0.931], ["O", 0.1466, 0.3669, 0.7302], ["O", 0.6075, 0.0906, 0.6372], ["O", 0.4243, 0.5773, 0.3065], ["O", 0.2667, 0.8862, 0.0164], ["O", 0.2309, 0.4662, 0.2251], ["O", 0.1914, 0.0486, 0.4068], ["O", 0.903, 0.1968, 0.7003], ["Si", 0.4973, 0.2085, 0.0544], ["Al", 0.0517, 0.0082, 0.4256], ["O", 0.5056, 0.5269, 0.0994], ["O", 0.3982, 0.6972, 0.0033], ["O", 0.5073, 0.1725, 0.1931], ["O", 0.1474, 0.0749, 0.0135], ["O", 0.993, 0.2278, 0.9062], ["Si", 0.5043, 0.8417, 0.2143], ["O", 0.5757, 0.2125, 0.4068], ["Al", 0.8678, 0.1445, 0.5634], ["O", 0.7695, 0.2549, 0.8824], ["Si", 0.2427, 0.1533, 0.3381], ["O", 0.3825, 0.7905, 0.2699], ["O", 0.0668, 0.8777, 0.1135], ["Si", 0.0191, 0.2669, 0.3912], ["O", 0.8522, 0.0536, 0.8798], ["O", 0.9739, 0.9448, 0.3097], ["O", 0.8218, 0.3469, 0.0868], ["O", 0.6001, 0.52, 0.7434], ["Si", 0.6832, 0.565, 0.8468], ["O", 0.3627, 0.2063, 0.3874], ["O", 0.397, 0.4209, 0.7874], ["Al", 0.258, 0.4497, 0.8043], ["O", 0.7551, 0.0957, 0.3091], ["Si", 0.1738, 0.7008, 0.7591], ["O", 0.8546, 0.5157, 0.2409], ["O", 0.2673, 0.1197, 0.2051], ["O", 0.4602, 0.8868, 0.9006], ["O", 0.047, 0.5571, 0.3538], ["O", 0.3712, 0.2517, 0.0293], ["Si", 0.3511, 0.8073, 0.9387], ["Al", 0.9574, 0.5992, 0.4906], ["Si", 0.8417, 0.3756, 0.2235], ["Al", 0.0587, 0.3626, 0.8628], ["O", 0.2751, 0.647, 0.4363], ["Al", 0.1579, 0.4307, 0.0995], ["O", 0.7106, 0.4639, 0.9346], ["O", 0.9689, 0.1407, 0.4375], ["O", 0.0818, 0.8991, 0.8848], ["O", 0.702, 0.9313, 0.7608], ["O", 0.2335, 0.5787, 0.7158], ["Si", 0.7141, 0.2085, 0.3679], ["Al", 0.8573, 0.0265, 0.2261], ["O", 0.7027, 0.727, 0.3985], ["O", 0.2008, 0.464, 0.5056], ["Si", 0.3927, 0.6945, 0.368], ["O", 0.8456, 0.8372, 0.9157], ["O", 0.9369, 0.8059, 0.6955]]}, "run_times": ["r²SCAN and HSE06 on the channel's crystal in our DFT code (8 atoms): 26 s on 16 vCPUs (Intel Xeon).", "melt, quench and vibrations of the glass with PET-MAD, 6 runs (112 atoms): 2,626 to 3,510 s each on 4 vCPUs (AMD EPYC).", "r²SCAN relaxation of the glass in our DFT code, 6 runs (112 atoms): 91 to 248 s each on 16 vCPUs (AMD EPYC, Intel Xeon).", "levels of the glass in our DFT code, once with HSE06 and twice with dielectric-dependent PBE0, 6 runs (112 atoms): 170 to 353 s each on 16 vCPUs (AMD EPYC, Intel Xeon).", "melt and quench of the insulator on the channel with PET-MAD, 10 runs (230 atoms): 615 to 1,638 s each on 16 vCPUs (AMD EPYC, Intel Xeon).", "r²SCAN relaxation of the stack in our DFT code, 10 runs (230 atoms): 95 to 227 s each on 16 vCPUs (AMD EPYC, Intel Xeon)."]}